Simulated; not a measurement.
{"material": "amorphous La₅₀Hf₃₆Bi₁₄ oxide", "nominal_atomic_percent": {"Bi": 5.22, "Hf": 13.43, "La": 18.66, "O": 62.69}, "how_its_cells_were_made": "The learned potential PET-MAD-S 1.6 cooled 6 melts of about 100 atoms (starting temperature 4300 to 4500 K) at 95 to 99 K/ps, with its pressure corrected to DFT's, to 45% of their starting temperature, and then to 300 K in a few ps. VASP, in r²SCAN+rVV10 without spin, then relaxed each glass's atoms and volume at 0 K. Springs kept the hot anions from pairing. So fast a quench leaves more disorder than a real glass has, and the composition may really crystallise or unmix.", "cell": "Number 2 of 6. One cell's values scatter about the glass's.", "atoms_in_the_cell": {"Bi": 5, "Hf": 13, "La": 19, "O": 62}, "structure": {"method": "A learned potential's quench, last relaxed in r²SCAN+rVV10 by our DFT code.", "cubic_cell_side_angstrom": 11.475, "positions_angstrom": {"Bi": [[11.17, 8.14, 5.88], [5.25, 6.63, 9.31], [1.59, 10.86, 7.28], [1.73, 10.39, 3.73], [10.01, 11.43, 9.07]], "Hf": [[5.17, 4.48, 6.67], [4.27, 1.34, 8.62], [3.98, 4.78, 2.98], [10.1, 4.34, 9.74], [4.14, 3.73, 11.28], [1.89, 5.13, 7.94], [6.99, 6.75, 4.22], [1.14, 5.23, 4.68], [9.64, 3.95, 3.66], [10.79, 6.96, 2.29], [5.74, 10.52, 3.94], [5.17, 10.19, 7.64], [1.73, 5.94, 11.12]], "La": [[6.94, 10.09, 10.52], [3.06, 1.99, 5.14], [7.48, 2.3, 8.72], [8.24, 9.18, 1.91], [7.18, 5.16, 1.02], [10.82, 2.65, 6.71], [9.19, 1.88, 0.61], [4.57, 8.22, 1.64], [1.06, 2.99, 1.78], [9.93, 0.36, 3.96], [11.44, 10.36, 0.75], [4.01, 0.57, 1.45], [3.59, 7.71, 5.74], [2.81, 9.44, 10.11], [1.09, 2.16, 10.01], [8.21, 9.87, 6.42], [8.41, 5.55, 6.88], [6.79, 2.5, 4.3], [10.55, 8.0, 9.72]], "O": [[6.42, 5.25, 8.21], [10.56, 8.91, 2.39], [8.12, 3.35, 2.32], [7.85, 0.71, 10.48], [3.73, 9.66, 3.79], [2.93, 6.25, 3.94], [1.64, 3.84, 6.18], [4.8, 10.74, 9.69], [6.77, 3.36, 6.49], [1.15, 0.41, 5.39], [9.52, 6.11, 8.96], [4.98, 0.92, 3.9], [4.74, 3.84, 4.69], [2.26, 3.74, 3.64], [3.26, 7.33, 11.14], [0.08, 1.15, 0.41], [0.34, 3.94, 8.49], [5.43, 5.27, 10.89], [1.16, 6.56, 9.25], [8.91, 0.68, 7.44], [2.83, 2.24, 0.27], [5.14, 2.43, 10.06], [5.7, 6.31, 5.65], [8.48, 4.06, 10.93], [10.28, 9.88, 5.12], [1.61, 9.14, 5.59], [5.97, 0.65, 7.78], [2.81, 10.09, 0.92], [2.72, 4.44, 9.9], [5.69, 9.65, 5.79], [9.98, 9.43, 7.97], [6.45, 8.11, 0.37], [8.79, 6.69, 2.28], [5.07, 3.5, 1.65], [6.82, 9.28, 8.34], [3.86, 5.82, 7.72], [9.14, 2.42, 4.92], [2.28, 0.92, 2.96], [7.59, 11.26, 4.34], [2.85, 4.95, 1.16], [9.31, 11.33, 1.83], [3.99, 2.95, 7.39], [3.71, 8.84, 7.86], [1.55, 6.41, 6.37], [5.8, 10.51, 1.82], [7.93, 4.96, 4.39], [8.33, 7.58, 5.51], [0.22, 0.9, 8.02], [11.3, 4.96, 2.81], [10.6, 2.35, 2.79], [0.17, 4.38, 11.21], [9.27, 9.29, 11.2], [9.2, 3.71, 7.93], [10.64, 4.7, 5.35], [5.56, 6.09, 2.71], [0.58, 9.81, 10.1], [0.23, 7.12, 4.09], [2.57, 0.55, 9.27], [6.45, 8.55, 3.42], [10.1, 2.25, 9.84], [3.58, 0.12, 6.86], [0.3, 7.13, 0.54]]}}, "density": {"method": "The volume that VASP's r²SCAN+rVV10 gave after the learned potential's quench.", "known_error": "It was 4% from the measured density (root mean square) in 45 oxide glasses and dense films.", "g_per_cm3": 7.69}, "thermal_conductivity": {"method": "Calculated by the harmonic theory of Allen and Feldman, in r²SCAN+rVV10 without spin, by our plane-wave PAW DFT code. That relaxed the cell's atoms again at its volume, to 0.003 eV/Å, and found its force constants by perturbation theory, at 500 eV and Γ. They were interpolated to 4×4×4 wavevectors, with the long-ranged forces of the Born charges. A mode's diffusivity sums its couplings to the others by the heat flux, and we gave that sum's delta function a Gaussian's standard deviation of 0.91 meV, which is four spacings of the lower half of the modes. The modes have Bose–Einstein statistics, and the structure is frozen at every temperature. Anharmonicity, the long free paths of sound waves, any electrons' heat and a film's interfaces are left out.", "known_error": "It usually reads low, and it failed its check on films. For about 55 bulk oxide glasses at room temperature, it gave a median 0.8 of the measured value, and 0.65 to 1.1 for eight in ten. About a quarter of those were measured as diffusivities, which we multiplied by our own heat capacities. For 19 oxide and nitride films the median was 0.8 too, but that range was 0.5 to 1.6, and it predicted the changes between one laboratory's films no better than assuming none. In–Zn and In–Ga–Zn oxides read 0.45 to 0.75, and no oxide of Hf or Zr could be checked. Other temperatures are nearly unchecked, and the cold values can be much lower still, as Si₃N₄'s was at 100 K.", "cautions": ["Some of these results are doubtful; see the notes after them."], "at_300_k_w_per_m_k": 0.7, "along_x_y_and_z_at_300_k_w_per_m_k": [0.71, 0.652, 0.737], "by_temperature_w_per_m_k": {"100 K": 0.382, "150 K": 0.511, "200 K": 0.6, "250 K": 0.659, "300 K": 0.7, "400 K": 0.747, "500 K": 0.773, "600 K": 0.788}, "notes_on_the_results": {"cautions": ["In this cell, the Bragg reflections are near or over our limit for a glass, so there may be some crystalline order."]}}, "dielectric_response": {"method": "Perturbation theory in r²SCAN+rVV10 by our DFT code, on a shifted 2×2×2 mesh, with the ions' part from the harmonic modes at Γ. One soft mode can dominate that part in a cell.", "known_error": "These weren't themselves checked against measurements. In 356 oxide cells both constants were a median 2% above those of a method in VASP, whose static constant erred by about 25% against measured oxides. That one was 1.6 to 1.8 times too high for five of nine films with much La or Zr, and only 0.4 to 0.6 of the four highest measured constants, those of Nb₂O₅, SrTa₂O₆, LaLuO₃ and a bismuth borate.", "electronic_dielectric_constant": 4.48, "static_dielectric_constant": 25.0, "mean_born_charges_e": {"Bi": 3.86, "Hf": 4.91, "La": 4.2, "O": -2.63}}, "run_times": ["r²SCAN+rVV10 relaxation, perturbation theory with a field and Allen–Feldman sums in our DFT code (99 atoms): 1,010 s on 16 vCPUs (AMD EPYC)."]}